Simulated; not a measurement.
{"formula": "Li6CrBr8", "space_group": "I4/mmm", "property": "refractive index and optical absorption", "method": {"name": "r²SCAN+U by independent particles, moved to HSE06's gap, without excitons, local fields, phonons or spin–orbit coupling", "program": "dft", "known_error": "We have no test on magnets, and in our tests on 54 other crystals with direct gaps over 1.2 eV, it missed the refractive index measured below the gap by 3% on average."}, "notes": ["The onsets share the error of HSE06's gap. In our tests on 44 magnetic insulators of 3d metals, HSE06 missed the measured gap, mostly an edge of absorption, by 0.7 eV on average, and was usually too wide.", "Coordinates of k are in the reciprocal axes of the conventional cell.", "The remaining notes are on the crystal's structure and ground state.", "In our tests on five chlorides and bromides, the gap in r²SCAN with a U was up to 1.5 eV too narrow.", "r²SCAN+U can choose the wrong magnetic order, or give one to a crystal that really has none.", "With a U, an order of the d orbitals can distort a crystal far more than it really does."], "caution": "Some of these results are doubtful; see the notes after them.", "values": {"refractive_index_at_long_wavelengths": 1.79, "electronic_permittivity": 3.22, "refractive_index_at_589_nm": 1.83, "refractive_index_at_589_nm_by_polarisation": {"across c": 1.84, "along c": 1.82}, "birefringence_at_long_wavelengths": 0.02, "birefringence_at_589_nm": 0.015, "abbe_number": null, "onset_of_direct_absorption_at_1_per_μm_eV": 2.73, "onset_above_band_gap_eV": 0.17, "onset_of_direct_absorption_at_10_per_μm_eV": 6.05, "direct_absorption_at_589_nm_per_μm": 0, "efficiency_of_an_ideal_solar_cell_0.5_μm_thick_by_direct_absorption_percent": 4.7}, "structure": {"cell": {"a": 7.68, "c": 11.227}, "sites": [["Li", "4c", 0, 0.5, 0], ["Li", "8f", 0.25, 0.25, 0.25], ["Cr", "2a", 0, 0, 0], ["Br", "4d", 0, 0.5, 0.25], ["Br", "4e", 0, 0, 0.257], ["Br", "8h", 0.2379, 0.2379, 0]], "relaxed_in": "r²SCAN+U (U = 1 eV on Cr)", "starting_structure": "a calculated one from the Alexandria database"}, "ground_state": {"method": "r²SCAN+U", "program": "dft", "energy_above_hull_meV_per_atom": 12, "magnetic_order": "ferromagnetic"}, "notes_on_the_results": {"notes": ["Every transition is moved up by 1.56 eV, which makes the least direct gap 2.73 eV, as in HSE06. The band gap in HSE06 is 2.57 eV, and without phonons nothing is absorbed between the two.", "The transition across r²SCAN+U's least direct gap, at the zone-boundary point k = (0.5, 0.5, 0.5), is weak: its Kane energy 2|p|²/m is 0.15 eV, as a mean over polarisations (0.00 across c and 0.44 along c). No transition at that point up to 3.0 eV higher has a mean Kane energy of 1 eV.", "Some polarisation reaches 1 per μm at 2.73 eV, and at 2.82 eV all of them do, a spread of 0.09 eV. By axis, it is first reached at 2.82 eV across c and 2.73 eV along c.", "Up to 10 eV, the mean ε₂, smoothed by 0.1 eV, has peaks of 0.45 at 2.9 eV and 0.74 at 6.1 eV.", "The mean index rises by 0.0466 from 656 to 486 nm, for an Abbe number of 17.8, which doesn't count, since the crystal absorbs at or near those wavelengths.", "Sunlight (AM1.5G) offers 5.4 mA/cm² above the band gap of 2.57 eV, of which a film 500 nm thick on a mirror, with no reflection at its front, absorbs 2.3 by direct transitions. With only the radiative loss of a perfect absorber with that gap, a film's efficiency would be 4.7%. That is as uncertain as the absorption near the edge.", "The shift exceeds the gap that it corrects, so the strength of the absorption near the edge is uncertain. Where that absorption is strong, the index is uncertain too, even at long wavelengths. In a magnet one shift for all transitions is crude, and those within an ion's own shell, which colour many such crystals, are missing.", "The remaining notes are on the crystal's structure and ground state.", "The crystal's relaxation began in space group Fm-3m with 15 atoms in the primitive cell, and didn't keep that symmetry."]}, "run_times": {"this_property": ["HSE06 single point with band energies (15 atoms, 3×3×3 k-mesh, bands at 4 k-points, spin-polarised): 28 s on 16 vCPUs (Intel Xeon).", "r²SCAN+U single point with independent-particle optics (15 atoms, 256 k-points, 128-point k-mesh for the optics, 114 bands, k·p interpolation between the k-points, spin-polarised): 36 s on 16 vCPUs (Intel Xeon).", "r²SCAN+U single point with independent-particle optics (15 atoms, 256 k-points, 1 k-point for the optics, 27 empty bands, spin-polarised): 29 s on 16 vCPUs (Intel Xeon).", "Together these used 25 vCPU-minutes."]}}